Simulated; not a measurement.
{"formula": "C4H6O6Zn", "space_group": "P2_1/c", "property": "lattice thermal conductivity", "of": {"temperature_K": 600}, "method": {"name": "the phonons' Boltzmann equation with three-phonon, four-phonon and isotope scattering, and wave-like tunnelling between branches, on forces from r²SCAN+rVV10", "program": "The DFT code, phono3py 4.13 and FourPhonon 1.3, with our own scripts for the force constants", "known_error": "In our tests near 300 K, some in PBEsol, crystals that were too anharmonic for this method or had imaginary modes came out at 0.3 to 4 times the measured value."}, "notes": ["An element's sites are numbered in the order in which the structure lists them.", "Wavevectors q are in the reciprocal axes of the conventional cell.", "The remaining notes are on the crystal's structure and ground state.", "The gap in r²SCAN+rVV10 is typically 20 to 30% too narrow, by our tests."], "caution": "Some of these results are doubtful; see the notes after them.", "structure": {"cell": {"a": 3.319, "b": 10.155, "c": 8.812, "beta": 95.94}, "sites": [["Zn", "2a", 0, 0, 0], ["H", "4e", 0.1684, 0.1308, 0.5645], ["H", "4e", 0.4478, 0.2084, 0.9231], ["H", "4e", 0.5248, 0.6773, 0.3923], ["C", "4e", 0.0854, 0.0558, 0.4794], ["C", "4e", 0.1627, 0.0804, 0.3191], ["O", "4e", 0.0524, 0.5084, 0.7234], ["O", "4e", 0.335, 0.1869, 0.288], ["O", "4e", 0.502, 0.1396, 0.0051]], "relaxed_in": "r²SCAN+rVV10", "starting_structure": "a measured one from the Crystallography Open Database"}, "values": {"conductivity_W_per_m_K": null}, "ground_state": {"method": "r²SCAN+rVV10", "program": "dft", "energy_above_hull_meV_per_atom": 121, "magnetic_order": "none"}, "notes_on_the_results": {"notes": ["The conductivity isn't settled, since the calculation gives its phonons a mean width of 28.7% of their frequencies, counting none as over 100%, which is too wide for the method, whose limit is 8%. That width may be the method's error, since the crystal has stiff bonds, with phonons up to 3215 cm⁻¹, and where such bonds swing, as in a molecular ion, this method can overstate four-phonon scattering. Without four-phonon scattering, whose calculated rates are unsure once they are so high, the mean width would be 4.9%. The fitted force constants give no imaginary phonon.", "Much of the heat would pass by tunnelling between modes, which this method overestimates in a crystal of weakly bound layers, chains or molecules. The solution itself came to 1.88 W/(m K), as a mean over directions. That and the figures below may be far off, and count as no values. In our tests, crystals that were too anharmonic mostly came out at 0.4 to 0.9 times their measured conductivities, but CuI at 4 times. The force constants were fitted to the forces in 70 randomly displaced supercells, with Born charges found by perturbation theory with r²SCAN.", "By direction, the solution came to 1.12 W/(m K) along a, 1.67 along b and 2.90 along c, and its principal values are 1.07, 1.67 and 2.91. The lowest lies 3° from the normal to b and c. The lowest isn't settled, since much of it is tunnelling between modes, which this method overestimates across weakly bound layers or chains.", "The heat capacity is 3.23 MJ/(m³ K). In displacements as large as classical thermal motion's, the cubic forces are 21% of the harmonic ones. The strongest bonds set that figure, which says little of a loosely held atom. Over all the modes, most of which carry little heat, the phonons' widths are on average 28.7% of their frequencies, and would be 4.9% without four-phonon scattering. Four-phonon collisions make 36% of the scattering of those that carry the heat.", "Half of the heat is carried by phonons below 58 cm⁻¹, and nine tenths below 223, in a spectrum that reaches 3215 and whose widest gap runs from 1688 to 2897. Half is carried by free paths of over 5.7 nm, in modes that hold 0.67% of the heat capacity. Half is carried by phonons that are faster than 2.9 km/s, and half by those that live longer than 1.9 ps. These medians follow whichever modes still carry the heat, so more scattering can raise them.", "By frequency, in steps of 50 cm⁻¹ from zero, the shares of the heat are 41, 39, 8, 1, 3, 2 and 2%, with 3% above 350. By branch, counted from the lowest at each wavevector, the first 6 carry 24, 18, 18, 16, 2 and 2%, and the other 96 together 19%.", "These are the 8 modes with the largest shares of the heat on this mesh of 165 wavevectors, each with its number of equivalent wavevectors, its frequency, speed and lifetime, and their joint share: branch 4 at q = (0, 0, 1/5), ×2, 72 cm⁻¹, 8.6 km/s, 1.9 ps, 4.4%; branch 1 at q = (1/11, 0, 0), ×2, 20 cm⁻¹, 3.1 km/s, 10 ps, 4.3%; branch 1 at q = (0, 0, 1/5), ×2, 19 cm⁻¹, 2.4 km/s, 19 ps, 3.5%; branch 2 at q = (1/11, 1/3, 0), ×4, 41 cm⁻¹, 3.3 km/s, 3.6 ps, 3.2%; branch 3 at q = (1/11, 0, 0), ×2, 42 cm⁻¹, 4.4 km/s, 3.1 ps, 2.6%; branch 4 at q = (0, 1/3, 0), ×2, 49 cm⁻¹, 3.9 km/s, 2.9 ps, 2.5%; branch 2 at q = (0, 0, 1/5), ×2, 25 cm⁻¹, 3.0 km/s, 8.4 ps, 2.5%; branch 3 at q = (0, 1/3, 0), ×2, 37 cm⁻¹, 3.2 km/s, 4.0 ps, 2.2%. The modes nearest Γ also stand for the longer waves that the mesh misses, so their shares, and those of the lowest frequencies, depend on the mesh. The four-phonon rates are sampled at random, so the lifetime and share of a mode that is scattered mostly that way can be far off.", "It would be 37% higher without four-phonon scattering, the same with one isotope of each element, and the same by relaxation times. Tunnelling between modes gives 62% of it, or 1.2 W/(m K), which is left out of the shares of the heat above. Our own correction for the longest sound waves, which phono3py's mesh samples poorly, gives 7% of the conductivity. In grains of 100 nm, whose walls scatter every phonon, it is 1.82 W/(m K), or 97% as much. That includes 1.2 W/(m K) of tunnelling, which was calculated again with the walls' scattering added to the modes' widths. Of the heat in those grains, tunnelling aside, half is carried below 63 cm⁻¹ and nine tenths below 233, and the lowest three branches carry 58%. Tunnelling isn't calculated again for the mean values without four-phonon scattering and with one isotope of each element, but is held at 1.2 W/(m K).", "By the fitted force constants, the lowest optical mode at Γ is 41 cm⁻¹, moving the atoms mostly along a, with 47% of its kinetic energy on Zn, 37% on O (16% on O3 and 14% on O1) and 14% on C; and the lowest mode of the waves that double the cell, at q = (0, 1/2, 0), is 29 cm⁻¹, moving the atoms mostly along a, with 42% of its kinetic energy on O (15% on O3 and 15% on O1), 35% on Zn and 20% on C (10% on C1 and 10% on C2). Under 40 cm⁻¹ the fit can be off by tens of cm⁻¹, and can hide a weak instability. A mode can be low because its atoms are heavy, so these shares needn't show which atom is held most loosely.", "At 600 K its phonons are strongly damped. Heat then also shifts their frequencies, which is left out, and can change the value by a third or more. The widths and the four-phonon share may be too high, and the conductivity too low, since the crystal has stiff bonds, with phonons up to 3215 cm⁻¹, and where such bonds swing, as in a molecular ion, this method can overstate four-phonon scattering. Hydrogen's zero-point motion is large, and its effect on the force constants is left out. In our test, r²SCAN gave LiH 1.5 times its measured conductivity, and NaH 3 times a pressed pellet's.", "A separate calculation of its harmonic spectrum, by frozen waves, found no imaginary mode at its own wavevectors."]}, "run_times": {"this_property": ["Drawing of randomly displaced supercells: 5 s on 4 vCPUs (AMD EPYC).", "r²SCAN+rVV10 single point, 74 runs: from 8 s (136 atoms, 4 k-points) to 23 s (170 atoms, 2 k-points) on 16 vCPUs, summing to 15 min.", "r²SCAN DFPT permittivity and Born charges with their ground state (34 atoms, 40 k-points, further k-points of its own for the field's response): 18 s on 16 vCPUs (AMD EPYC).", "phono3py and FourPhonon, phonon Boltzmann transport with three-phonon scattering and randomly sampled four-phonon processes, after a fit of force constants to given forces (34 atoms, 165 three-phonon q-points): 16 min on 16 vCPUs (AMD EPYC).", "Together these used 8.1 vCPU-hours."]}}